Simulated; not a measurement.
{"formula": "V2Au3", "space_group": "P4/nmm", "property": "optical response and colour of a metal", "method": {"name": "r²SCAN", "program": "dft", "known_error": "In our tests on 21 metals, its reflectance near 633 nm missed the measured one by 4 percentage points in the median, but by 19 to 28 in copper, TiN and AuAl₂, and in an earlier test by 38 in VN."}, "notes": ["The spectrum is that of independent particles, without local fields or spin–orbit coupling. The free electrons' damping isn't calculated, but taken as 0.1 eV. The transitions between bands are smeared by 0.1 eV, and their lifetimes, which would smooth peaks and dips, are left out.", "A reflectance is a flat surface's at normal incidence, and the colour is that of its mirror reflection in daylight. They and ε are means over polarisations. The film is free-standing and has that mean ε, and the sunlight is AM1.5G. The sphere is far smaller than the wavelength, and a value for a range is a mean over photon energy. The dip is the lowest clear local minimum from 390 to 750 nm, and its place is only rough.", "r²SCAN puts the filled d bands of Au too high, so any transitions from them begin too low, in a true metal by some tenths of an eV. These are the figures of the magnetic order that is given, and can change much with that order. The plasma energy and colour can be far off if the moments are false.", "The lowest plasmon is taken as the first energy at which ε₁ rises through zero with an ε₂ under 2, or under 5 if that zero is sharp. The strongest peak of energy loss can lie far higher. Over 8 eV ε₁ often grazes zero, so the plasmon can be many eV wide, and another zero could have counted. Its energy hasn't been tested against measurement.", "The remaining notes are on the crystal's structure and ground state.", "r²SCAN can give a metal moments that are too large, or that the real one lacks, and can choose the wrong order.", "r²SCAN's large moments on V made several metals' volumes over 5% too large in our tests."], "values": {"unscreened_plasma_energy_of_free_electrons_eV": 2.64, "least_unscreened_plasma_energy_over_polarisations_eV": 0.55, "polarisation_of_plasmon_and_onset": "across c", "lowest_plasmon_eV": 11.24, "interband_onset_eV": null, "reflectance_percent": {"450 nm": 51, "550 nm": 48, "633 nm": 48, "650 nm": 48}, "permittivity_at_633_nm": {"ε1": 8.3, "ε2": 20}, "dip_in_reflectance": {"wavelength_nm": 720, "reflectance_percent": 47}, "interband_ε2": {"0.5 eV": 35, "0.75 eV": 28, "1 eV": 29, "1.25 eV": 29, "1.5 eV": 22, "2 eV": 19, "3 eV": 16, "5 eV": 11}, "colour_CIELAB": {"L*": 75, "a*": -1, "b*": -2, "C*": 2}, "sunlight_absorbed_by_an_opaque_piece_percent": 48, "daylight_through_a_10_nm_film_percent": 22, "width_of_hyperbolic_range_eV": 0.0, "absorption_of_a_small_sphere_in_water_um2_per_um3": {"400 to 700 nm": 11, "700 to 1350 nm": 5.1}, "mean_interband_ε2_from_800_to_2500_nm": 28}, "structure": {"origin_choice": 2, "cell": {"a": 3.374, "c": 14.441}, "sites": [["V", "2c", 0.25, 0.25, 0.0531], ["V", "2c", 0.25, 0.25, 0.6501], ["Au", "2c", 0.25, 0.25, 0.2534], ["Au", "2c", 0.25, 0.25, 0.4468], ["Au", "2c", 0.25, 0.25, 0.856]], "relaxed_in": "r²SCAN", "starting_structure": "a calculated one from the Open Quantum Materials Database"}, "ground_state": {"method": "r²SCAN", "program": "dft", "energy_above_hull_meV_per_atom": 33, "magnetic_order": "antiferromagnetic"}, "notes_on_the_results": {"notes": ["The free electrons' plasma energy is 2.64 eV (3.2 across c and 0.6 along c). The plasmon is given for light polarised across c, where the crystal conducts best. That polarisation's ε₁ first rises through zero at 0.66 eV, but with an ε₂ of 33 that is too damped to count as a plasmon. The lowest zero that is sharp, or has little loss, is the plasmon at 11.24 eV.", "For light polarised across c, the ε₂ of the transitions between bands is already over 1 at 0.3 eV, the lowest energy that is looked at, so no onset is given. A clear window, in which it stays under 1 just above the plasmon, is looked for only where the plasmon lies under 5 eV.", "At 633 nm, depending on the polarisation, it reflects 45% across c and 54% along c, a contrast of 9 points.", "The absorption of a small sphere of it in water has no strong, clear peak between 0.5 and 5 eV, but rises to 46 μm² per μm³ by 5 eV. The sphere's plasmon needs ε₁ near −3.5 and a small ε₂.", "From 3.65 eV to 4.04 eV, ε₁ is negative for one polarisation and positive for another, and that is the widest of several such stretches. But to count as hyperbolic it has to be larger in size than ε₂ in both, and no such range is 0.05 eV wide. Within that stretch it comes nearest at 3.76 eV, where ε is −0.95 + 14i across c and 0.56 + 12i along c."]}, "run_times": {"this_property": ["r²SCAN single point with independent-particle optics (10 atoms, 576 k-points, 288-point k-mesh for the optics, 154 bands, k·p interpolation between the k-points, spin-polarised): 3.0 min on 16 vCPUs (Intel Xeon)."]}}